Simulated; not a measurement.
{"formula": "Ti3Rh2Au", "space_group": "P4/mmm", "property": "magnetocrystalline anisotropy and orbital moments", "method": {"name": "r²SCAN with spin–orbit coupling, in the projected form, by second variation, summed by tetrahedra", "program": "dft", "known_error": "On 20 ferromagnetic metals in our tests, given their measured structures and orders, it had the measured easy direction for 16 and the anisotropy constant within a factor of two for 10, but another order can reverse its sign. r²SCAN has no unique form for spins that can tilt. On 60 random magnets with small cells, in the DFT code but with smearing, older PAW data and coarser k-meshes, the spin–orbit part in its multicollinear form, which we trust less, differed from the projected form's by a median of 21%, and had the other sign for 6. In the projected form, second variation came within 10% of self-consistent runs for 56 of the 58 of those that had both."}, "notes": ["The anisotropy field is 2K/M, the magnetic hardness is √(K/μ₀M²), and the bound on the energy product is for a coercivity as large as that field.", "With so heavy an element, second variation can be a third off a self-consistent result.", "The anisotropy is for 0 K, and includes the dipolar energy. We haven't tested the orbital moments against measurements.", "An element's sites are numbered as they come in the structure.", "The remaining notes are on the crystal's structure and ground state.", "r²SCAN can give a metal moments that are too large, or that the real one lacks, and can choose the wrong order."], "structure": {"cell": {"a": 2.953, "c": 10.683}, "sites": [["Ti", "1a", 0, 0, 0], ["Ti", "2g", 0, 0, 0.3162], ["Rh", "2h", 0.5, 0.5, 0.149], ["Au", "1d", 0.5, 0.5, 0.5]], "relaxed_in": "r²SCAN", "starting_structure": "a calculated one from the Alexandria database"}, "values": {"anisotropy_constant_MJ_per_m3": 0.33, "anisotropy_energy_meV_per_magnetic_atom": 0.096, "easy_axis": "c", "direction_is_clear_of_the_k_point_error": true, "anisotropy_field_T": 3.6, "magnetic_hardness_parameter": 2.81, "bound_on_the_energy_product_kJ_per_m3": 10, "spin_magnetisation_T": 0.23, "orbital_moments_μB": {"spins along c": {"Rh": 0.001, "Au": 0.009}, "spins along a": {"Rh": 0.002, "Au": -0.002}}}, "ground_state": {"method": "r²SCAN", "program": "dft", "energy_above_hull_meV_per_atom": 32, "magnetic_order": "ferromagnetic"}, "notes_on_the_results": {"notes": ["Spin–orbit coupling is added to the collinear state by second variation. In r²SCAN the spin moments within atomic spheres are Ti1 −0.10, Ti2 0.72, Rh 0.04, Au 0.05 μB.", "The easy axis is c. Spins at right angles to it, along a, cost 0.096 meV per magnetic atom more, so K = 0.329 MJ/m³, to within about 0.111 from the k-points and how they are summed.", "In meV per magnetic atom, the energy along a less that along c is made of +0.0384 from spin–orbit coupling in second variation with smearing, +0.0643 from removing the smearing and −0.0070 from the dipolar fields between the atoms (without a sample's shape). Half the change in each element's spin–orbit energy is Ti −0.0169, Rh +0.0003, Au +0.0314. That splits what two elements cause together equally between them, and would add up to the first part if second order were exact. Here the shares add up to +0.0148, which is far from it, so they are at best a rough guide to which element causes the anisotropy.", "Orbital moments are means over a site's atoms, projected on orthogonalised (Löwdin) atomic orbitals, in second variation, and positive where parallel to the atom's spin.", "The dipolar part is summed over the spin density of the run without spin–orbit coupling. It leaves out each atom's field on itself, taking an atom to be all the points that lie nearest to it. With touching spheres as the atoms, it would be −0.008 meV per magnetic atom, in place of −0.007.", "In its projected form, r²SCAN sees the spin density only along the direction that is being tested, so a tilt of the spins away from that direction has no exchange field.", "By the DFT code's own check, second variation's spin–orbit part may be off even in sign, through terms of higher order in the coupling or too coarse a k-mesh.", "The finest k-mesh has 10,800 points. The directions' energies are summed on it by tetrahedra, which have no smearing but converge more slowly with the k-mesh. The density, the spin and orbital moments and the elements' shares have a Gaussian smearing of 0.1 eV. The PAW data and the cutoff, of 495 eV, are the defaults of the DFT code."]}, "run_times": {"this_property": ["r²SCAN single point (6 atoms, 400 k-points, spin-polarised): 54 s on 4 vCPUs (Intel Xeon).", "NumPy and SciPy, dipolar sum over the spin density: 7 s on 4 vCPUs (Intel Xeon).", "r²SCAN single point with force-theorem magnetic anisotropy, continued from the converged state, 2 runs (6 atoms, 400 k-points, spin-polarised): 5.7 min (3,200-point k-mesh for the non-self-consistent bands) and 7.7 min (10,800-point k-mesh for the non-self-consistent bands) on 4 vCPUs (Intel Xeon).", "Together these used 58 vCPU-minutes."]}}